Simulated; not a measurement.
{"formula": "Ba3TeS2", "space_group": "P-3m1", "property": "spin–orbit splittings at the band edges", "method": {"name": "r²SCAN with spin–orbit coupling", "program": "dft", "known_error": "In our tests on 11 semiconductors with no atom heavier than tellurium, r²SCAN's split-off energies were typically 5% under the measured ones (in Carrier and Wei, arXiv:cond-mat/0403409), while its gaps are usually too narrow, and its spin splittings have had only one test against measurement (Sakano et al., arXiv:1205.3005)."}, "notes": ["The bands, and so the gap, were made self-consistent with spin–orbit coupling, with no atom moved.", "The crystal has an inversion, which with time reversal keeps every level twofold, so no band's spins are split.", "The remaining notes are on the crystal's structure and ground state.", "The gap in r²SCAN+rVV10 is typically 20 to 30% too narrow, by our tests.", "With spin–orbit coupling a gap in r²SCAN+rVV10 is usually too narrow, so it needn't be nearer the real one than the gap without."], "caution": "Some of these results are doubtful; see the notes after them.", "values": {"r²SCAN_gap_without_the_coupling_eV": 1.87, "r²SCAN_gap_with_the_coupling_eV": 1.65, "valence_top_at": "Γ", "conduction_bottom_at": "M", "valence_spin_splitting_meV": 0, "valence_spin_splitting_coefficient_α_eV_Å": 0, "conduction_spin_splitting_meV": 0, "conduction_spin_splitting_coefficient_α_eV_Å": 0}, "structure": {"cell": {"a": 4.654, "c": 11.467}, "sites": [["Ba", "1a", 0, 0, 0], ["Ba", "2d", "1/3", "2/3", 0.3124], ["Te", "1b", 0, 0, 0.5], ["S", "2d", "1/3", "2/3", 0.8436]], "relaxed_in": "r²SCAN+rVV10", "starting_structure": "a calculated one from the Open Quantum Materials Database"}, "ground_state": {"method": "r²SCAN+rVV10", "program": "dft", "energy_above_hull_meV_per_atom": 27, "magnetic_order": "none"}, "notes_on_the_results": {"notes": ["Without the coupling, the valence edge at Γ has three levels within 466 meV. With it, the second pair of levels there lies 298 meV lower than the first, and the third 846 meV lower. The closest fit to one threefold level has a split-off energy of 567 meV. That doesn't count as a value, since levels so far apart may be unrelated, and fit by chance.", "Without the coupling, the conduction edge isn't a threefold level that lies clear of the other bands, so it gets no split-off energy."]}, "run_times": {"this_property": ["r²SCAN single point, 2 runs (6 atoms): 5 s (50 k-points) and 10 s (243 k-points) on 4 vCPUs (AMD EPYC).", "r²SCAN single point with band energies, 2 runs (6 atoms, 50 k-points): 8 s (bands at 20 k-points) and 10 s (bands at 52 k-points) on 4 vCPUs (AMD EPYC).", "r²SCAN+SOC single point with band energies (6 atoms, 50 k-points, with a search for the band edges over many further k-points): 8 s on 16 vCPUs (AMD EPYC).", "Together these used 4.3 vCPU-minutes."]}}